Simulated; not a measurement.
{"formula": "CaO2", "space_group": "Immm", "property": "Seebeck coefficient against doping and temperature", "of": {"carriers": "holes"}, "method": {"name": "Boltzmann equation at a constant relaxation time, on HSE06's bands with spin–orbit coupling, as our own script fitted them to its levels and r²SCAN's", "program": "The DFT code and BoltzTraP2 26.3.1", "known_error": "In our only tests with gaps over 1 eV in r²SCAN, on three oxides and TiCoSb, whose gaps reach 2.2 eV, it fell short of all 14 measured coefficients, typically by a third."}, "notes": ["BoltzTraP2 interpolated the bands from 546 k-points that symmetry leaves distinct, and misses further points near the edges by about 1 meV.", "Each mass is that of one parabolic band with as many holes and the same conductivity or Seebeck coefficient.", "The values without an axis are for grains of all orientations side by side.", "While one sign of carrier conducts, the coefficient depends on how the relaxation time changes with energy, and not on its length. The second set of values has scattering in proportion to the density of states, which in doped crystals missed measurements by more, nearly always falling short, and sometimes had the wrong sign.", "Doping only moves the Fermi level in the static crystal's bands, which is crude at 10²¹ per cm³. Phonon drag and polarons are left out, and whether the crystal can be so doped or so heated isn't calculated.", "The remaining notes are on the crystal's structure and ground state.", "The gap in r²SCAN is typically 20 to 30% too narrow, by our tests."], "caution": "Some of these results are doubtful; see the notes after them.", "values": {"net_doping_per_cm3": [1e+18, 1e+19, 1e+20, 1e+21], "seebeck_coefficient_microvolt_per_K": {"300 K": [603, 406, 215, 76], "600 K": [706, 508, 314, 147], "900 K": [773, 575, 378, 198]}, "seebeck_coefficient_with_scattering_by_density_of_states_microvolt_per_K": {"300 K": [548, 351, 166, 29], "600 K": [636, 438, 244, 74], "900 K": [693, 495, 298, 118]}, "seebeck_coefficient_by_axis_microvolt_per_K": {"a": {"300 K": [600, 402, 211, 69], "600 K": [694, 496, 301, 131], "900 K": [757, 559, 363, 182]}, "b": {"300 K": [607, 409, 219, 83], "600 K": [717, 519, 325, 160], "900 K": [787, 589, 393, 211]}, "c": {"300 K": [603, 406, 215, 75], "600 K": [704, 506, 311, 143], "900 K": [769, 570, 374, 192]}}, "conductivity_over_relaxation_time_1e18_per_ohm_m_s": {"300 K": [0.023, 0.23, 2.2, 20], "600 K": [0.021, 0.21, 2.0, 18], "900 K": [0.018, 0.18, 1.8, 17]}, "conductivity_over_relaxation_time_by_axis_1e18_per_ohm_m_s": {"a": {"300 K": [0.021, 0.21, 2.1, 18], "600 K": [0.018, 0.18, 1.8, 15], "900 K": [0.015, 0.15, 1.5, 13]}, "b": {"300 K": [0.024, 0.24, 2.4, 23], "600 K": [0.023, 0.23, 2.3, 22], "900 K": [0.022, 0.22, 2.2, 21]}, "c": {"300 K": [0.022, 0.22, 2.2, 20], "600 K": [0.02, 0.2, 2.0, 18], "900 K": [0.017, 0.17, 1.7, 16]}}, "fermi_level_below_the_valence_band_top_eV": {"300 K": [-0.12, -0.06, 0.01, 0.14], "600 K": [-0.29, -0.17, -0.05, 0.11], "900 K": [-0.5, -0.32, -0.14, 0.07]}, "conductivity_mass_in_electron_masses": {"300 K": [1.2, 1.2, 1.3, 1.4], "600 K": [1.4, 1.4, 1.4, 1.5], "900 K": [1.6, 1.6, 1.6, 1.7]}, "seebeck_mass_in_electron_masses": {"300 K": [2.3, 2.3, 2.4, 2.6], "600 K": [2.6, 2.6, 2.6, 3.0], "900 K": [2.9, 2.9, 2.9, 3.1]}, "highest_power_factor_over_relaxation_time_1e10_W_per_m_K2_s": {"300 K": 12, "600 K": 40, "900 K": 65}, "doping_at_that_power_factor_per_cm3": {"300 K": 3e+20, "600 K": 1e+21, "900 K": 1e+21}, "seebeck_coefficient_at_that_power_factor_microvolt_per_K": {"300 K": 128, "600 K": 147, "900 K": 198}, "gap_of_these_bands_eV": 4.13}, "structure": {"cell": {"a": 3.995, "b": 4.177, "c": 4.564}, "sites": [["Ca", "2a", 0, 0, 0], ["O", "4h", 0, 0.1785, 0.5]], "relaxed_in": "r²SCAN", "starting_structure": "a calculated one from the Alexandria database"}, "ground_state": {"method": "r²SCAN", "program": "dft", "energy_above_hull_meV_per_atom": 21, "magnetic_order": "none"}, "notes_on_the_results": {"notes": ["The bands are r²SCAN's, corrected by a fit to HSE06's own levels at 75 k-points. Near the edges the fit misses a point that is left out of it by about 3 meV, on average.", "The bands have a gap of 4.13 eV, against a gap of 2.57 eV in r²SCAN with spin–orbit coupling.", "Within 0.3 eV of their top, the valence bands have maxima at the zone-boundary point k = (0.5, 0, 0.5) (2 valleys) and at a point near k = (0, 0, 0.88) (2 valleys, 0.21 eV lower). Here k is in the reciprocal axes of the conventional cell. Valleys with a barrier of under 15 meV between them count as one.", "The highest power factor is sought among the dopings of 10¹⁷ to 10²¹ per cm³ that give the coefficient the carriers' own sign, and leave the Fermi level within 0.5 eV of the gap. At 600 and 900 K it is still rising at one of those limits.", "The remaining notes are on the crystal's structure and ground state.", "The crystal lies 21 meV per atom above another structure of this formula, one from OQMD in space group C2/c."]}, "run_times": {"this_property": ["r²SCAN+SOC single point with band energies, 6 runs (3 atoms, 6×6×6 k-mesh): from 7 s (bands at 143 k-points) to 20 s (bands at 251 k-points) on 4 vCPUs (Intel Xeon), summing to 67 s.", "Gaussian-process model of a hybrid's correction to the bands, 3 runs: 1 s each on 4 vCPUs (AMD EPYC), summing to 3 s.", "HSE06+SOC single point with band energies, 2 runs (3 atoms, 5×5×5 k-mesh, light settings): 10 s (bands at 20 k-points) and 11 s (bands at 28 k-points) on 16 vCPUs.", "BoltzTraP2, band interpolation and Boltzmann transport (3 atoms, 3 bands, 546 irreducible k-points): 12 s on 4 vCPUs (AMD EPYC).", "BoltzTraP2, band interpolation and search for valleys (3 atoms, 3 bands, 546 irreducible k-points): 10 s on 4 vCPUs (AMD EPYC).", "Together these used 12 vCPU-minutes."]}}